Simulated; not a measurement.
{"property": "migration barrier, by several methods", "host": "YOF", "host_structure": "rhombohedral", "defect": "interstitial Fe", "charge": 1, "unpaired_electrons": 3, "definition": "The highest point of the lowest path that was found on which the guest can travel without end in at least one direction, counted from the defect's lowest form (a form is a relaxed local minimum), at a fixed charge and spin. As for diffusion in equilibrium, the path needn't pass through that form, though a guest that starts there has to get out of it first. The guest may take a host atom's site while that atom stays beside it (within 3.3 Å for the lowest form, unless the path has a lower one, and about 4.7 Å on the way, or 0.3 Å more in the larger cell). It leaves out the energy to form the defect, and any trapping at others. That path is r²SCAN's, for travel within the (0 0 1) plane. A rough first look in r²SCAN tried the charges +3, +2, +1 and 0. This one was taken as the lowest of those over part of the gap. It needn't be the stable one at a given Fermi level.", "in_every_method": "The structures are r²SCAN's, in fixed supercells on the host's r²SCAN lattice, and the other methods' values are at those. A method shares the doubts of those that it builds on. There is no zero-point, thermal or spin–orbit term, and the two functionals have no added dispersion term. The number of unpaired electrons is held. A charged cell has a uniform background, and no correction, which would nearly cancel in a barrier.", "check_against_measurements": "The only measured barriers of interstitials in oxides were of H, Li and He in TiO₂, SnO₂ and In₂O₃. The methods agreed far better with each other than with those. The search can miss a lower form or path, which no later method would mend, and a measured barrier can include trapping or be along a harder direction.", "methods": [{"method": "r²SCAN", "program": "dft", "how": "Plane-wave PAW DFT, on the host's r²SCAN lattice, with the supercell fixed and all atoms free. Forms were relaxed from many starts and joined by climbing-image elastic bands, in r²SCAN at 420 eV, in 96 sites with one mean-value k-point. The search then went on from its low forms and hops in 288 sites with the Γ point. In all it took 60 relaxations and 19 bands in r²SCAN. r²SCAN's barrier is from single points on the deciding structures, at 520 eV with one mean-value k-point. Those runs were made earlier, and aren't among the times below.", "known_error": "It missed 5 measured barriers in oxides by 0.42 eV on average (at worst 1.16 too low).", "barrier_eV": 2.53}, {"method": "HSE06", "program": "dft", "how": "r²SCAN's value, plus the change from r²SCAN to HSE06 in self-consistent single points, in 96 sites at 520 eV with one mean-value k-point.", "known_error": "It missed 5 measured barriers in oxides by 0.44 eV on average (at worst 1.17 too low).", "barrier_eV": 2.58}, {"method": "RPA+ on r²SCAN's orbitals", "program": "dft", "how": "r²SCAN's value, plus the change from r²SCAN to exact exchange with random-phase correlation and a local short-range correction, evaluated once on r²SCAN's orbitals. That is for the whole cell of 96 sites at 500 eV, without the cores' correlation, at the one k-point (½, ½, 0).", "known_error": "It missed 5 measured barriers in oxides by 0.47 eV on average (at worst 1.16 too low). Another k-point moved its change by up to 0.24 eV in a test with a small gap, and by 0.03 or less in four others.", "barrier_eV": 2.58, "each_run_with_its_scf": ["37.6 minutes on 32 vCPUs, with 30 GiB", "36.0 minutes on 32 vCPUs, with 30 GiB"]}, {"method": "RPA+ on HSE06's orbitals", "program": "dft", "how": "HSE06's value, plus the change from HSE06 to exact exchange with random-phase correlation and a local short-range correction, evaluated once on HSE06's orbitals. That is for the whole cell of 96 sites at 500 eV, without the cores' correlation, at the one k-point (½, ½, 0).", "known_error": "It missed 5 measured barriers in oxides by 0.47 eV on average (at worst 1.16 too low). Other k-points moved its change by up to 0.05 eV in five hops in Si and Ge.", "barrier_eV": 2.61, "each_run_with_its_scf": ["59.0 minutes on 60 vCPUs, with 39 GiB", "60.8 minutes on 60 vCPUs, with 39 GiB"]}, {"method": "CCSD(T) embedded in RPA+", "program": "dft", "how": "The value in RPA+ on HSE06's orbitals, plus the change when coupled cluster with singles, doubles and perturbative triples replaces it for a region around the defect, in the same cell and at the same k-point. It keeps about 8 to 11 virtual natural orbitals for each occupied one, with an MP2 correction for more. The rest of the crystal stays in RPA+.", "known_error": "It missed 5 measured barriers in oxides by 0.46 eV on average (at worst 1.13 too low). A larger region or more virtual orbitals moved it by up to 0.03 eV in five simple closed-shell hops.", "why_null": "It wasn't run, since a region of whole shells, with all the nearest neighbours of the atoms that change, would have over about 33 occupied orbitals, the limit that was set for these machines' memory.", "barrier_eV": null}], "structures": {"about": "r²SCAN's places in the smaller cell, in Å, of the atoms near the change, at the minimum and then at the saddle, where like atoms are paired by nearness. The saddle needn't lie beside the minimum, so the arrows needn't show a single hop, and an atom's periodic image may be nearer to the guest than the place that is shown.", "unit_cell_ang": [[3.796, 0.0, 0.0], [-1.898, 3.288, 0.0], [0.0, 0.0, 18.905]], "supercell_ang": [[-7.593, -4.384, -6.302], [0.0, 8.767, -6.302], [7.593, -4.384, -6.302]], "atoms": ["Fe 0.00 0.00 0.00 → -0.94 -0.54 -3.15", "O -1.88 -1.09 -4.01 → -1.81 -1.01 -4.62", "O 0.00 0.00 -2.14 → -0.07 -0.08 -1.68", "O 0.00 0.00 2.14 → -0.01 -0.01 2.35", "F 0.00 -2.20 -0.66 → -0.20 -2.39 -0.47", "F 1.91 -1.10 0.66 → 1.84 -1.11 0.68", "F 1.91 1.10 -0.66 → 1.97 1.13 -0.69", "F -1.91 -1.10 0.66 → -1.95 -1.11 1.01", "F -1.91 1.10 -0.66 → -2.11 1.05 -0.49", "F 0.00 2.20 0.66 → -0.03 2.14 0.69", "Y 0.00 0.00 -4.56 → 0.28 0.12 -5.17", "Y -1.98 -1.14 -1.78 → -2.17 -1.21 -1.13", "O 0.00 2.18 -4.00 → 0.12 1.99 -3.96", "O -1.90 -3.30 -2.30 → -2.01 -3.08 -2.34", "Y 0.00 2.29 -1.78 → 0.05 2.19 -1.68", "Y -1.98 1.14 1.78 → -1.92 1.12 1.84", "Y 0.00 -2.28 1.78 → 0.01 -2.23 1.83", "Y 1.98 -1.14 -1.78 → 1.95 -1.05 -1.70", "Y 1.98 1.14 1.78 → 1.86 1.07 1.74", "O 1.89 -1.09 -4.00 → 1.87 -0.91 -4.01", "O -3.81 0.01 -2.30 → -3.76 -0.18 -2.29", "Y -1.88 -3.30 -4.57 → -1.94 -3.28 -4.62", "Y -3.80 0.02 -4.57 → -3.84 -0.04 -4.60"]}, "run_times": ["r²SCAN single point, in the DFT code, 2 runs (97 atoms): 21 to 31 s each on 16 vCPUs (AMD EPYC).", "HSE06 single point, in the DFT code, 2 runs (97 atoms): 150 to 259 s each on 16 vCPUs (AMD EPYC).", "RPA+ single point on r²SCAN's orbitals, in the DFT code, 2 runs (97 atoms): 2,162 to 2,259 s each on 32 vCPUs (AMD EPYC).", "RPA+ single point on HSE06's orbitals, in the DFT code, 2 runs (97 atoms): 3,539 to 3,651 s each on 60 vCPUs (Intel Xeon)."]}